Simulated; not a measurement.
{"formula": "CaWF6", "space_group": "R-3", "property": "relaxed structure and formation energy", "method": {"name": "r²SCAN+U (U = 3 eV on W)", "program": "dft", "known_error": "On oxides and halides with a U in our tests, it missed measured formation enthalpies by 0.03 eV per atom and volumes by 1% on average. Its competing phases and elements may have used one too. Put on one zero, their energies agreed within 0.13 meV per atom in nine of ten, but about one magnetic run in fifty ended in another state."}, "notes": ["The values with spin–orbit coupling rest on a further run, with no atom moved and the spins started along c. All the others leave it out.", "The hull is built from a list of measured and predicted phases of these elements, in the same method. Most of those were relaxed by a learned potential and then loosely by DFT, which in a few left the potential's cell as it was.", "The energies of the metals with a U, and of O₂, F₂ and Cl₂, each have a shift that is fitted to measured formation enthalpies.", "In our tests on fluorides of Cr and Co, the method favoured the metal's higher valence by about 0.2 eV per metal atom, which bears on the energy above the hull.", "The formation energy is relative to fcc Ca, W's fitted energy and F₂'s fitted energy.", "Our list of phases has no other structure of this formula, so none was compared.", "The formation energy isn't corrected for spin–orbit coupling.", "The gap in r²SCAN+U may be too narrow, but a U on Mo or W can also open a gap in a crystal that is really a metal.", "The magnetic orders were compared without spin–orbit coupling, which is strong on W, and can change which is lowest.", "r²SCAN+U can choose the wrong magnetic order, or give one to a crystal that really has none."], "caution": "Some of these results are doubtful; see the notes after them.", "values": {"formation_energy_eV_per_atom": -3.287, "energy_above_hull_meV_per_atom": 0, "band_gap_eV": 2.26, "gap_is_direct": false, "least_direct_gap_eV": 2.39, "density_g_per_cm3": 4.23, "volume_Å3_per_atom": 16.56, "magnetic_order": "ferromagnetic", "kind_of_order_is_decided_in_this_method": false, "net_moment_μB_per_formula_unit": 2.0, "band_gap_with_spin_orbit_eV": 2.16, "dimensions_of_bonding": 3, "is_polar": false, "nearest_neighbours_Å": {"W–F": 1.98, "Ca–F": 2.25}, "neighbours": {"Ca": "6 F at 2.25 Å [CaF₆ octahedron]", "W": "6 F at 1.98 Å [WF₆ octahedron]", "F": "1 W at 1.98 Å and 1 Ca at 2.25 Å"}, "lowest_mixture_of_other_formulas": [{"formula": "CaF2", "space_group": "Fm-3m", "share_of_atoms": 0.375, "formation_energy_eV_per_atom": -4.259, "structure_is_from": "the Materials Project"}, {"formula": "WF3", "space_group": "R-3c", "share_of_atoms": 0.333, "formation_energy_eV_per_atom": -2.493, "structure_is_from": "our own calculations"}, {"formula": "WF6", "space_group": "Pnma", "share_of_atoms": 0.292, "formation_energy_eV_per_atom": -2.807, "structure_is_from": "the Materials Project"}], "energy_above_that_mixture_meV_per_atom": -40}, "structure": {"cell": {"a": 5.508, "c": 15.131}, "sites": [["Ca", "3a", 0, 0, 0], ["W", "3b", 0, 0, 0.5], ["F", "18f", 0.0263, 0.4051, 0.2453]], "relaxed_in": "r²SCAN+U (U = 3 eV on W)", "before_relaxation": {"source": "a calculated one from the Materials Project", "space_group": "R-3", "cell": {"a": 5.646, "c": 14.963}, "sites": [["Ca", "3a", 0, 0, 0], ["W", "3b", 0, 0, 0.5], ["F", "18f", 0.0269, 0.4226, 0.2458]]}}, "notes_on_the_results": {"notes": ["DFT reaches this structure both by itself and after a learned potential has taken the relaxation's first steps. No distortion of lower symmetry was looked for, except any that an order of spins or orbitals brings, so the crystal may be unstable against one.", "The lowest orders that were compared lie within 1 meV per magnetic atom of each other, so in this method the crystal would order only below about 10 K, if at all, unless other pairs of spins couple more strongly.", "In a separate calculation of its elastic constants at 0 K, a strain lowered the structure's energy, so it came out mechanically unstable. These values are for it undistorted.", "The magnetic order is undecided, since the lowest states are too close to rank with confidence.", "The gap depends on the order: in r²SCAN+U and on the same k-points, another state, with opposed spins and no net moment, has a gap that is 0.13 eV wider.", "Occupations of the d shells' natural orbitals, out of 1 for each spin, with U = 3 eV on W: W, majority 0.98 × 2, 0.27 × 2, 0.19 and minority 0.25 × 2, 0.16, 0.13 × 2.", "The electrons with a U may settle in several states, and this is the lowest that a search found in this cell.", "The band gap is indirect, from the zone-boundary point k = (0, 0, 1.5) to Γ. Both edges of the gap belong to the majority spin. The least direct gap within one spin lies at a point near k = (0.14, 0.14, 0.82). Here k is in the reciprocal axes of the conventional cell."]}, "run_times": {"relaxation_and_ground_state": ["r²SCAN+U single point, 12 runs (spin-polarised): from 7 s (8 atoms, 4×4×4 k-mesh) to 25 s (8 atoms, 392 k-points) on 4 vCPUs (AMD EPYC), summing to 2.6 min.", "r²SCAN+U single point (16 atoms, 196 k-points, spin-polarised): 12 s on 16 vCPUs (AMD EPYC).", "r²SCAN+U search for the lowest filling of the orbitals, 3 runs (8 atoms, spin-polarised, light settings): from 7 s to 28 s (both of those: 25 k-points) on 4 vCPUs (AMD EPYC), summing to 58 s.", "r²SCAN+U relaxation, 4 runs (8 atoms, spin-polarised): from 11 s (50 k-points, 2 steps) to 37 s (4×4×4 k-mesh, 13 steps) on 4 vCPUs (AMD EPYC), summing to 83 s.", "r²SCAN+U single point (8 atoms, 4×4×4 k-mesh, light settings): 8 s on 4 vCPUs (AMD EPYC).", "r²SCAN+U single point with band energies, 2 runs (8 atoms, 392 k-points, spin-polarised): 10 s (bands at 44 k-points) and 12 s (bands at 89 k-points) on 16 vCPUs (AMD EPYC).", "r²SCAN+U single point with band energies (8 atoms, 4×4×4 k-mesh, bands at 14 k-points, spin-polarised): 13 s on 4 vCPUs (AMD EPYC).", "r²SCAN+U+SOC single point with band energies (8 atoms, 4×4×4 k-mesh, bands at 14 k-points): 54 s on 4 vCPUs (AMD EPYC).", "r²SCAN+U+SOC single point with band energies (8 atoms, 4×4×4 k-mesh, with a search for the band edges over many further k-points): 27 s on 16 vCPUs (AMD EPYC).", "Together these used 41 vCPU-minutes."]}}